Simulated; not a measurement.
{"formula": "C16H10F4I2N6O2", "space_group": "P-1", "property": "relaxed structure and formation energy", "method": {"name": "r²SCAN+rVV10", "program": "dft", "known_error": "On molecular and organic crystals with hydrogen in our tests, none with a Hubbard U, it put 14 formation energies 0.1 eV per atom below their measured enthalpies, and made volumes 5% too small, on average. Its competing phases and elements may have used any of our builds. Put on one zero, their energies agreed within 0.13 meV per atom in nine of ten, but about one magnetic run in fifty ended in another state."}, "notes": ["The values with spin–orbit coupling rest on a further run, with no atom moved. All the others leave it out.", "The hull is built from a list of measured and predicted phases of these elements, in the same method. Most of those were relaxed by a learned potential and then loosely by DFT, which in a few left the potential's cell as it was.", "The formation energy leaves out zero-point energy, which matters with so much hydrogen, and in our tests those of compounds rich in N–H bonds lay 0.06 to 0.19 eV per atom below their measured enthalpies.", "The cohesive energy is relative to free atoms, and not to free molecules.", "An organic compound can lie far above the hull and still keep, since its bonds change only over high barriers.", "The groups are judged by their atoms' distances, and leave out bonds to metals.", "A label such as C1 counts that element's sites, in the structure's order.", "The formation energy is relative to graphite, H₂ molecules, O₂ molecules, N₂ molecules, solid I₂ and F₂ molecules.", "Our list of phases has no other structure of this formula, so none was compared.", "In a crystal of molecules, the gap in r²SCAN+rVV10 was typically 35 to 45% narrower than by G₀W₀ in our tests."], "caution": "Some of these results are doubtful; see the notes after them.", "values": {"formation_energy_eV_per_atom": -0.268, "energy_above_hull_meV_per_atom": 314, "cohesive_energy_eV_per_atom": 4.96, "band_gap_eV": 2.65, "gap_is_direct": false, "least_direct_gap_eV": 2.77, "density_g_per_cm3": 2.35, "volume_Å3_per_atom": 11.46, "magnetic_order": "none", "formation_energy_with_spin_orbit_eV_per_atom": -0.267, "band_gap_with_spin_orbit_eV": 2.6, "least_direct_gap_with_spin_orbit_eV": 2.72, "covalent_groups_of_non_metals_per_formula_unit": {"C6F4I2": 1, "C5H5N3O": 2}, "dimensions_of_bonding": 0, "is_polar": false, "nearest_neighbours_Å": {"H–N": 1.01, "C–H": 1.08, "C–O": 1.24, "C–N": 1.33, "C–F": 1.34, "C–C": 1.39, "C–I": 2.09}, "neighbours": {"C1 and C4": "1 F at 1.34 Å and 2 C at 1.39 Å", "C2": "1 N at 1.34 Å and 2 C at 1.39 and 1.50 Å", "C3, C7 and C8": "1 H at 1.08 Å, 1 N at 1.33 to 1.34 Å and 1 C at 1.39 Å (N–C–C 121 to 122°)", "C5": "2 C at 1.39 Å (118° apart) and 1 I at 2.09 Å", "C6": "1 O at 1.24 Å, 1 N at 1.33 Å (O–C–N 124°) and 1 C at 1.50 Å", "H1, H4 and H5": "1 C at 1.08 Å", "H2": "1 N at 1.01 Å, facing 1 O at 2.65 Å (N–H···O 145°), with 1 N to the side at 2.28 Å (N–H···N 103°)", "H3": "1 N at 1.02 Å, facing 1 O at 1.84 Å (N–H···O 175°)", "O": "1 C at 1.24 Å", "N1 and N3": "2 C at 1.33 to 1.34 Å (117° apart)", "N2": "2 H at 1.01 and 1.02 Å (121° apart) and 1 C at 1.33 Å", "I": "1 C at 2.09 Å", "F1 and F2": "1 C at 1.34 Å"}, "lowest_mixture_of_other_formulas": [{"formula": "NH4HF2", "space_group": "Pmna", "share_of_atoms": 0.4, "formation_energy_eV_per_atom": -1.183, "structure_is_from": "the Materials Project"}, {"formula": "C", "share_of_atoms": 0.375}, {"formula": "N2", "space_group": "P4_2/mnm", "share_of_atoms": 0.1, "formation_energy_eV_per_atom": -0.047, "structure_is_from": "the Materials Project"}, {"formula": "CO2", "space_group": "Pa-3", "share_of_atoms": 0.075, "formation_energy_eV_per_atom": -1.384, "structure_is_from": "the Materials Project"}, {"formula": "I2", "share_of_atoms": 0.05}], "energy_above_that_mixture_meV_per_atom": 314}, "measured": ["Measured at an unlisted temperature: a = 5.616 Å, b = 5.801 Å, c = 15.540 Å, α = 85.62°, β = 89.14° and γ = 80.70° (Choquesillo-Lazarte et al., CrystEngComm, 2017; COD 7228839). The relaxed volume is 8.0% smaller. In the measured cell, the relaxed fractional coordinates put every atom but H within 0.29 Å of its measured place, and every H within 0.45 Å. A measured place of H is often rough, above all where it was found with X-rays, which hardly see H and put it too near the atom that it is bonded to.", "Measured: volume 12.45 Å³/atom (293 K, diffraction)."], "structure": {"cell": {"a": 5.17, "b": 5.736, "c": 15.896, "alpha": 85.12, "beta": 91.2, "gamma": 77.69}, "sites": [["C", "2i", 0.0008, 0.4564, 0.4166], ["C", "2i", 0.0514, 0.8594, 0.8723], ["C", "2i", 0.1544, 0.0357, 0.8275], ["C", "2i", 0.1346, 0.6652, 0.5267], ["C", "2i", 0.138, 0.6233, 0.442], ["C", "2i", 0.1793, 0.0726, 0.0727], ["C", "2i", 0.3574, 0.57, 0.8193], ["C", "2i", 0.4603, 0.746, 0.7742], ["H", "2i", 0.0693, 0.2236, 0.8325], ["H", "2i", 0.1879, 0.4234, 0.0486], ["H", "2i", 0.4328, 0.2218, -0.0009], ["H", "2i", 0.4446, 0.3818, 0.8161], ["H", "2i", 0.3726, 0.303, 0.2656], ["O", "2i", 0.2699, 0.8584, 0.0628], ["N", "2i", 0.1512, 0.6261, 0.8676], ["N", "2i", 0.2746, 0.254, 0.0375], ["N", "2i", 0.359, 0.9783, 0.7777], ["I", "2i", 0.3476, 0.796, 0.3552], ["F", "2i", -0.0096, 0.4139, 0.3352], ["F", "2i", 0.2665, 0.8204, 0.5556]], "relaxed_in": "r²SCAN+rVV10", "before_relaxation": {"source": "a measured one from the Crystallography Open Database", "space_group": "P-1", "cell": {"a": 5.616, "b": 5.801, "c": 15.54, "alpha": 85.62, "beta": 89.14, "gamma": 80.7}, "sites": [["C", "2i", 0.0248, 0.4513, 0.4158], ["C", "2i", 0.0263, 0.8716, 0.8711], ["C", "2i", 0.1171, 0.0395, 0.8191], ["C", "2i", 0.1217, 0.6627, 0.5299], ["C", "2i", 0.1502, 0.616, 0.4448], ["C", "2i", 0.1952, 0.0665, 0.0749], ["C", "2i", 0.3267, 0.5979, 0.8273], ["C", "2i", 0.4152, 0.768, 0.7755], ["H", "2i", 0.0396, 0.194, 0.8183], ["H", "2i", 0.2043, 0.3842, 0.037], ["H", "2i", 0.4049, 0.2181, 0.0013], ["H", "2i", 0.407, 0.4443, 0.8288], ["H", "2i", 0.4465, 0.2747, 0.257], ["O", "2i", 0.2896, 0.8589, 0.0725], ["N", "2i", 0.1295, 0.6471, 0.8753], ["N", "2i", 0.2777, 0.2434, 0.0329], ["N", "2i", 0.3114, 0.989, 0.7701], ["I", "2i", 0.3807, 0.7784, 0.3623], ["F", "2i", 0.042, 0.4008, 0.3328], ["F", "2i", 0.2397, 0.8204, 0.5622]]}}, "notes_on_the_results": {"notes": ["DFT reaches this structure both by itself and after a learned potential has taken the relaxation's first steps. No distortion of lower symmetry was looked for, except any that an order of spins or orbitals brings, so the crystal may be unstable against one.", "Its volume ends 8% smaller and its cell's a ends 8% shorter than in the measured structure from which it began. The calculation leaves out thermal and zero-point expansion.", "The strongest bonds, judged by their lengths, form separate C₅H₅ON₃ and C₆I₂F₄ groups, and the shortest contact between those is H–O at 1.84 Å. That joins two of one kind of part, and not parts of different kinds. Between atoms other than H it is O–N at 2.86 Å.", "No moments survive from a start with parallel spins.", "The band gap is indirect, from the zone-boundary point k = (0.5, 0.5, 0.5) to the zone-boundary point k = (0, 0.5, 0.5). The least direct gap lies at Γ. Here k is in the reciprocal axes of the conventional cell."]}, "run_times": {"relaxation_and_ground_state": ["The learned potential PET-MAD, first guess at the structure, which DFT may not use (40 atoms): 26 s on 4 vCPUs (AMD EPYC).", "r²SCAN+rVV10 single point, 3 runs (40 atoms): from 8 s (16 k-points) to 13 s (18 k-points, spin-polarised) on 16 vCPUs (AMD EPYC), summing to 33 s.", "r²SCAN+rVV10 relaxation, 5 runs (40 atoms): from 8 s (24 k-points, 2 steps) to 39 s (18 k-points, 22 steps) on 16 vCPUs (AMD EPYC), summing to 1.7 min.", "r²SCAN+rVV10 single point with band energies, 2 runs (40 atoms, 24 k-points): 11 s (bands at 21 k-points) and 15 s (bands at 68 k-points) on 16 vCPUs (AMD EPYC).", "r²SCAN+rVV10+SOC single point with band energies (40 atoms, 16 k-points, bands at 13 k-points): 19 s on 16 vCPUs (AMD EPYC).", "Together these used 49 vCPU-minutes."]}}